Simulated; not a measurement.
{"series": "2 H at the O vacancy of amorphous GeO₂ in a stack of GeO₂ on Ge(001), by its depth at interface 1, Ge(001) under GeO₂", "what_changes": "its depth, and with it the local bonds and strain, which differ from site to site", "about": "These values are gathered from the members' own records, and the series may have further members that aren't given here. A pair of members is compared in the methods that have both. The methods disagree on it if two put it in opposite orders, each by more than any stated margin, and it's otherwise too close to tell if one is within that margin. Signs are counted likewise. A percentage is null where the mean size is within the margin. Agreement between methods doesn't show that they're right.", "quantities": [{"quantity": "the binding energy against the free atoms or radicals, in eV, with the Fermi level at mid-gap in Ge", "methods_and_checks": ["Plane-wave PAW DFT, with waves that fade out about a cutoff of 510 eV and end at 561, the one k-point (¼, ¼, ¼) and 0.01 eV of Gaussian smearing. The meta-GGA r²SCAN and the screened hybrid HSE06 each relaxed all the atoms, at a fixed lattice. The learned potential PET-MAD proposed the forms. Each defect is in its lowest held charge, and a group such as OH is whole unless a note says otherwise. A layer's band edges are calculated apart, in the same functional on a k-mesh, and lined up by the potential at its inner atoms. They are the bulk material's, and lack a thin layer's confinement, though a monolayer's are those of the lone sheet. A crystal's have r²SCAN's shift from spin–orbit coupling, which nothing else has, and a glass's lie in the tails of its bands. Against 10 measured activation energies of H₂'s reaction with dangling bonds and of the H's loss, with zero-point terms, HSE06 was 0.35 eV off on average (16% of their size). That missed our marks, but beat predicting no change between like cases. The others' mean misses were: HISS 0.36 eV (17%), r²SCAN 0.39 eV (18%). At the Si and Ge of a channel, its barriers counted from H₂ in the gas were on average 0.33 eV too low (21%), and its energies to free an H atom 0.48 eV too high (18%). Some of the measured barriers count from H₂ dissolved in the oxide, which could move that first error by 0.1 eV (6%) either way. Those are all in Si, SiGe, SiC or SiO₂, and no other material's, passivant's or step's energy was checked. r²SCAN's anharmonic X–H stretches were on average 2.6% from 12 measured ones, some of them on free surfaces. That failed our check, as it did no better between like cases than predicting no change. Against 10 measured levels of dangling bonds at Si and SiC under SiO₂, HSE06 was 0.58 eV off on average (28% of the gap). That failed our check, as it did no better between like cases than predicting no change. On Si its +1/0 levels were on average 0.31 eV too low (28%), and its 0/−1 levels 0.13 eV too high (12%). On SiC those of a C adatom over a second-layer C, which may not be the measured centre, were 2.01 eV too high (62%). Against 46 measured levels of main-group defects in bulk crystals, placed in the middle of such stacks' channels, HSE06 gave a value for 43, and was 0.13 eV off on average (7% of the gap). That missed our marks, but beat predicting no change between like cases. Against 24 measured levels of transition metals placed likewise, HSE06 was 0.18 eV off on average (13% of the gap). That passed our check. Against 9 measured levels in insulators, which are less surely assigned, HSE06 gave a value for 7, and was 0.54 eV off on average (8% of the insulator's calculated gap), mostly too low. That missed our marks, but beat predicting no change between like cases. Against 36 measured valence offsets at insulators, HSE06 was 0.73 eV off on average (36% of their size), mostly too low. That missed our marks, but beat predicting no change between like cases. HSE06's isotropic hyperfine couplings were a median of 22% from 9 measured ones. That missed our marks, but beat predicting no change between like cases. For GeO₂ on Ge(001), the HSE06 barrier for holes from Ge into amorphous GeO₂, as a mean over its interfaces, is 0.64 eV (16%) under the median of 3 laboratories' measurements, which span 0.9 eV. "], "members": [{"member": "at a depth of 0.4 Å (O181, which was bonded to two Ge)", "HSE06": 5.23, "HISS": 5.3, "r²SCAN": 5.36}, {"member": "at a depth of 1.5 Å (O134, which was bonded to two Ge)", "note": "In HSE06's charge +2 the passivant has left the vacancy's neighbours, and bonds only to O172 and O183. That charge's energies and levels are those of the open vacancy with the passivant beside it. In HSE06's charge +1 the passivant has left the vacancy's neighbours, and bonds only to O172 and O183. That charge's energies and levels are those of the open vacancy with the passivant beside it.", "HSE06": 4.37, "HISS": 4.4, "r²SCAN": 4.5}, {"member": "at a depth of 1.9 Å (O141, which was bonded to two Ge)", "note": "In HSE06's charge +2 the passivant has left the vacancy's neighbours, and bonds only to O192 and O105. That charge's energies and levels are those of the open vacancy with the passivant beside it. In HSE06's charge 0 the passivant has left the vacancy's neighbours, and bonds only to O145 and O147. That charge's energies and levels are those of the open vacancy with the passivant beside it. With the passivant: In HSE06's charge 0 the defect's rebonding has left Ge92 short of a bond, about 3 Å away and 0.7 Å into the Ge from interface 1, Ge(001) under GeO₂. A carrier on such an atom counts as staying at the defect, but the place given and the model of the images don't follow it there. ", "HSE06": 4.63, "HISS": 4.52, "r²SCAN": 4.76}, {"member": "at a depth of 4.8 Å (O186, which was bonded to two Ge)", "note": "In HSE06's charge +2 the passivant has left the vacancy's neighbours, and bonds only to O175 and O183. That charge's energies and levels are those of the open vacancy with the passivant beside it. In HSE06's charge +1 the passivant has left the vacancy's neighbours, and bonds only to O193 and O132. That charge's energies and levels are those of the open vacancy with the passivant beside it.", "HSE06": 6.02, "HISS": 6.18, "r²SCAN": 6.05}], "agreement": {"margin": 0.05, "all methods": {"on_each_member's_sign": {"agree": 4, "disagree": 0}, "on_each_pair's_order": {"agree": 6, "disagree": 0}}, "HISS against HSE06": {"on_each_member's_sign": {"agree": 4, "disagree": 0}, "on_each_pair's_order": {"agree": 6, "disagree": 0}, "mean_difference": 0.0375, "mean_absolute_difference_as_percent_of_the_mean_size": 1.8, "mean_absolute_difference_in_changes_between_members_as_percent_of_their_mean_size": 15.3}, "r²SCAN against HSE06": {"on_each_member's_sign": {"agree": 4, "disagree": 0}, "on_each_pair's_order": {"agree": 6, "disagree": 0}, "mean_difference": 0.105, "mean_absolute_difference_as_percent_of_the_mean_size": 2.1, "mean_absolute_difference_in_changes_between_members_as_percent_of_their_mean_size": 5.4}}}, {"quantity": "the energy that passivation takes up, in eV, with atoms exchanged with their elements and the Fermi level at mid-gap in Ge", "methods_and_checks": ["Plane-wave PAW DFT, with waves that fade out about a cutoff of 510 eV and end at 561, the one k-point (¼, ¼, ¼) and 0.01 eV of Gaussian smearing. The meta-GGA r²SCAN and the screened hybrid HSE06 each relaxed all the atoms, at a fixed lattice. The learned potential PET-MAD proposed the forms. Each defect is in its lowest held charge, and a group such as OH is whole unless a note says otherwise. A layer's band edges are calculated apart, in the same functional on a k-mesh, and lined up by the potential at its inner atoms. They are the bulk material's, and lack a thin layer's confinement, though a monolayer's are those of the lone sheet. A crystal's have r²SCAN's shift from spin–orbit coupling, which nothing else has, and a glass's lie in the tails of its bands. Against 10 measured activation energies of H₂'s reaction with dangling bonds and of the H's loss, with zero-point terms, HSE06 was 0.35 eV off on average (16% of their size). That missed our marks, but beat predicting no change between like cases. The others' mean misses were: HISS 0.36 eV (17%), r²SCAN 0.39 eV (18%). At the Si and Ge of a channel, its barriers counted from H₂ in the gas were on average 0.33 eV too low (21%), and its energies to free an H atom 0.48 eV too high (18%). Some of the measured barriers count from H₂ dissolved in the oxide, which could move that first error by 0.1 eV (6%) either way. Those are all in Si, SiGe, SiC or SiO₂, and no other material's, passivant's or step's energy was checked. r²SCAN's anharmonic X–H stretches were on average 2.6% from 12 measured ones, some of them on free surfaces. That failed our check, as it did no better between like cases than predicting no change. Against 10 measured levels of dangling bonds at Si and SiC under SiO₂, HSE06 was 0.58 eV off on average (28% of the gap). That failed our check, as it did no better between like cases than predicting no change. On Si its +1/0 levels were on average 0.31 eV too low (28%), and its 0/−1 levels 0.13 eV too high (12%). On SiC those of a C adatom over a second-layer C, which may not be the measured centre, were 2.01 eV too high (62%). Against 46 measured levels of main-group defects in bulk crystals, placed in the middle of such stacks' channels, HSE06 gave a value for 43, and was 0.13 eV off on average (7% of the gap). That missed our marks, but beat predicting no change between like cases. Against 24 measured levels of transition metals placed likewise, HSE06 was 0.18 eV off on average (13% of the gap). That passed our check. Against 9 measured levels in insulators, which are less surely assigned, HSE06 gave a value for 7, and was 0.54 eV off on average (8% of the insulator's calculated gap), mostly too low. That missed our marks, but beat predicting no change between like cases. Against 36 measured valence offsets at insulators, HSE06 was 0.73 eV off on average (36% of their size), mostly too low. That missed our marks, but beat predicting no change between like cases. HSE06's isotropic hyperfine couplings were a median of 22% from 9 measured ones. That missed our marks, but beat predicting no change between like cases. For GeO₂ on Ge(001), the HSE06 barrier for holes from Ge into amorphous GeO₂, as a mean over its interfaces, is 0.64 eV (16%) under the median of 3 laboratories' measurements, which span 0.9 eV. "], "members": [{"member": "at a depth of 0.4 Å (O181, which was bonded to two Ge)", "HSE06": -0.7, "HISS": -0.78, "r²SCAN": -0.69}, {"member": "at a depth of 1.5 Å (O134, which was bonded to two Ge)", "note": "In HSE06's charge +2 the passivant has left the vacancy's neighbours, and bonds only to O172 and O183. That charge's energies and levels are those of the open vacancy with the passivant beside it. In HSE06's charge +1 the passivant has left the vacancy's neighbours, and bonds only to O172 and O183. That charge's energies and levels are those of the open vacancy with the passivant beside it.", "HSE06": 0.16, "HISS": 0.13, "r²SCAN": 0.17}, {"member": "at a depth of 1.9 Å (O141, which was bonded to two Ge)", "note": "In HSE06's charge +2 the passivant has left the vacancy's neighbours, and bonds only to O192 and O105. That charge's energies and levels are those of the open vacancy with the passivant beside it. In HSE06's charge 0 the passivant has left the vacancy's neighbours, and bonds only to O145 and O147. That charge's energies and levels are those of the open vacancy with the passivant beside it. With the passivant: In HSE06's charge 0 the defect's rebonding has left Ge92 short of a bond, about 3 Å away and 0.7 Å into the Ge from interface 1, Ge(001) under GeO₂. A carrier on such an atom counts as staying at the defect, but the place given and the model of the images don't follow it there. ", "HSE06": -0.1, "HISS": 0.01, "r²SCAN": -0.09}, {"member": "at a depth of 4.8 Å (O186, which was bonded to two Ge)", "note": "In HSE06's charge +2 the passivant has left the vacancy's neighbours, and bonds only to O175 and O183. That charge's energies and levels are those of the open vacancy with the passivant beside it. In HSE06's charge +1 the passivant has left the vacancy's neighbours, and bonds only to O193 and O132. That charge's energies and levels are those of the open vacancy with the passivant beside it.", "HSE06": -1.49, "HISS": -1.65, "r²SCAN": -1.38}], "agreement": {"margin": 0.05, "all methods": {"on_each_member's_sign": {"agree": 3, "disagree": 0, "too_close_to_tell": 1}, "on_each_pair's_order": {"agree": 6, "disagree": 0}}, "HISS against HSE06": {"on_each_member's_sign": {"agree": 3, "disagree": 0, "too_close_to_tell": 1}, "on_each_pair's_order": {"agree": 6, "disagree": 0}, "mean_difference": -0.04, "mean_absolute_difference_as_percent_of_the_mean_size": 15.5, "mean_absolute_difference_in_changes_between_members_as_percent_of_their_mean_size": 15.5}, "r²SCAN against HSE06": {"on_each_member's_sign": {"agree": 4, "disagree": 0}, "on_each_pair's_order": {"agree": 6, "disagree": 0}, "mean_difference": 0.035, "mean_absolute_difference_as_percent_of_the_mean_size": 5.7, "mean_absolute_difference_in_changes_between_members_as_percent_of_their_mean_size": 5.4}}}, {"quantity": "the level +2/+1 with the passivant, in eV over the valence edge of Ge", "methods_and_checks": ["Plane-wave PAW DFT, with waves that fade out about a cutoff of 510 eV and end at 561, the one k-point (¼, ¼, ¼) and 0.01 eV of Gaussian smearing. The meta-GGA r²SCAN and the screened hybrid HSE06 each relaxed all the atoms, at a fixed lattice. The learned potential PET-MAD proposed the forms. Each defect is in its lowest held charge, and a group such as OH is whole unless a note says otherwise. A layer's band edges are calculated apart, in the same functional on a k-mesh, and lined up by the potential at its inner atoms. They are the bulk material's, and lack a thin layer's confinement, though a monolayer's are those of the lone sheet. A crystal's have r²SCAN's shift from spin–orbit coupling, which nothing else has, and a glass's lie in the tails of its bands. Against 10 measured activation energies of H₂'s reaction with dangling bonds and of the H's loss, with zero-point terms, HSE06 was 0.35 eV off on average (16% of their size). That missed our marks, but beat predicting no change between like cases. The others' mean misses were: HISS 0.36 eV (17%), r²SCAN 0.39 eV (18%). At the Si and Ge of a channel, its barriers counted from H₂ in the gas were on average 0.33 eV too low (21%), and its energies to free an H atom 0.48 eV too high (18%). Some of the measured barriers count from H₂ dissolved in the oxide, which could move that first error by 0.1 eV (6%) either way. Those are all in Si, SiGe, SiC or SiO₂, and no other material's, passivant's or step's energy was checked. r²SCAN's anharmonic X–H stretches were on average 2.6% from 12 measured ones, some of them on free surfaces. That failed our check, as it did no better between like cases than predicting no change. Against 10 measured levels of dangling bonds at Si and SiC under SiO₂, HSE06 was 0.58 eV off on average (28% of the gap). That failed our check, as it did no better between like cases than predicting no change. On Si its +1/0 levels were on average 0.31 eV too low (28%), and its 0/−1 levels 0.13 eV too high (12%). On SiC those of a C adatom over a second-layer C, which may not be the measured centre, were 2.01 eV too high (62%). Against 46 measured levels of main-group defects in bulk crystals, placed in the middle of such stacks' channels, HSE06 gave a value for 43, and was 0.13 eV off on average (7% of the gap). That missed our marks, but beat predicting no change between like cases. Against 24 measured levels of transition metals placed likewise, HSE06 was 0.18 eV off on average (13% of the gap). That passed our check. Against 9 measured levels in insulators, which are less surely assigned, HSE06 gave a value for 7, and was 0.54 eV off on average (8% of the insulator's calculated gap), mostly too low. That missed our marks, but beat predicting no change between like cases. Against 36 measured valence offsets at insulators, HSE06 was 0.73 eV off on average (36% of their size), mostly too low. That missed our marks, but beat predicting no change between like cases. HSE06's isotropic hyperfine couplings were a median of 22% from 9 measured ones. That missed our marks, but beat predicting no change between like cases. For GeO₂ on Ge(001), the HSE06 barrier for holes from Ge into amorphous GeO₂, as a mean over its interfaces, is 0.64 eV (16%) under the median of 3 laboratories' measurements, which span 0.9 eV. "], "members": [{"member": "at a depth of 0.4 Å (O181, which was bonded to two Ge)", "note": "In HSE06 these two charges are never the lowest together.", "TASK": 0.2, "r²SCAN": 0.06}, {"member": "at a depth of 1.5 Å (O134, which was bonded to two Ge)", "note": "In HSE06 these two charges are never the lowest together. In HSE06's charge +2 the passivant has left the vacancy's neighbours, and bonds only to O172 and O183. That charge's energies and levels are those of the open vacancy with the passivant beside it. In HSE06's charge +1 the passivant has left the vacancy's neighbours, and bonds only to O172 and O183. That charge's energies and levels are those of the open vacancy with the passivant beside it.", "HSE06": 0.16, "HISS": 0.21, "TASK": -0.06, "r²SCAN": -0.03}, {"member": "at a depth of 1.9 Å (O141, which was bonded to two Ge)", "note": "In HSE06 these two charges are never the lowest together. In HSE06's charge +2 the passivant has left the vacancy's neighbours, and bonds only to O192 and O105. That charge's energies and levels are those of the open vacancy with the passivant beside it. In HSE06's charge 0 the passivant has left the vacancy's neighbours, and bonds only to O145 and O147. That charge's energies and levels are those of the open vacancy with the passivant beside it. With the passivant: In HSE06's charge 0 the defect's rebonding has left Ge92 short of a bond, about 3 Å away and 0.7 Å into the Ge from interface 1, Ge(001) under GeO₂. A carrier on such an atom counts as staying at the defect, but the place given and the model of the images don't follow it there. ", "HSE06": 0.86, "HISS": 0.96, "TASK": 0.25, "r²SCAN": 0.52}, {"member": "at a depth of 4.8 Å (O186, which was bonded to two Ge)", "note": "In HSE06 these two charges are never the lowest together. In HSE06's charge +2 the passivant has left the vacancy's neighbours, and bonds only to O175 and O183. That charge's energies and levels are those of the open vacancy with the passivant beside it. In HSE06's charge +1 the passivant has left the vacancy's neighbours, and bonds only to O193 and O132. That charge's energies and levels are those of the open vacancy with the passivant beside it.", "HSE06": -0.39, "HISS": -0.22, "TASK": -0.87, "r²SCAN": -0.64}]}, {"quantity": "the level +2/0 with the passivant, in eV over the valence edge of Ge", "methods_and_checks": ["Plane-wave PAW DFT, with waves that fade out about a cutoff of 510 eV and end at 561, the one k-point (¼, ¼, ¼) and 0.01 eV of Gaussian smearing. The meta-GGA r²SCAN and the screened hybrid HSE06 each relaxed all the atoms, at a fixed lattice. The learned potential PET-MAD proposed the forms. Each defect is in its lowest held charge, and a group such as OH is whole unless a note says otherwise. A layer's band edges are calculated apart, in the same functional on a k-mesh, and lined up by the potential at its inner atoms. They are the bulk material's, and lack a thin layer's confinement, though a monolayer's are those of the lone sheet. A crystal's have r²SCAN's shift from spin–orbit coupling, which nothing else has, and a glass's lie in the tails of its bands. Against 10 measured activation energies of H₂'s reaction with dangling bonds and of the H's loss, with zero-point terms, HSE06 was 0.35 eV off on average (16% of their size). That missed our marks, but beat predicting no change between like cases. The others' mean misses were: HISS 0.36 eV (17%), r²SCAN 0.39 eV (18%). At the Si and Ge of a channel, its barriers counted from H₂ in the gas were on average 0.33 eV too low (21%), and its energies to free an H atom 0.48 eV too high (18%). Some of the measured barriers count from H₂ dissolved in the oxide, which could move that first error by 0.1 eV (6%) either way. Those are all in Si, SiGe, SiC or SiO₂, and no other material's, passivant's or step's energy was checked. r²SCAN's anharmonic X–H stretches were on average 2.6% from 12 measured ones, some of them on free surfaces. That failed our check, as it did no better between like cases than predicting no change. Against 10 measured levels of dangling bonds at Si and SiC under SiO₂, HSE06 was 0.58 eV off on average (28% of the gap). That failed our check, as it did no better between like cases than predicting no change. On Si its +1/0 levels were on average 0.31 eV too low (28%), and its 0/−1 levels 0.13 eV too high (12%). On SiC those of a C adatom over a second-layer C, which may not be the measured centre, were 2.01 eV too high (62%). Against 46 measured levels of main-group defects in bulk crystals, placed in the middle of such stacks' channels, HSE06 gave a value for 43, and was 0.13 eV off on average (7% of the gap). That missed our marks, but beat predicting no change between like cases. Against 24 measured levels of transition metals placed likewise, HSE06 was 0.18 eV off on average (13% of the gap). That passed our check. Against 9 measured levels in insulators, which are less surely assigned, HSE06 gave a value for 7, and was 0.54 eV off on average (8% of the insulator's calculated gap), mostly too low. That missed our marks, but beat predicting no change between like cases. Against 36 measured valence offsets at insulators, HSE06 was 0.73 eV off on average (36% of their size), mostly too low. That missed our marks, but beat predicting no change between like cases. HSE06's isotropic hyperfine couplings were a median of 22% from 9 measured ones. That missed our marks, but beat predicting no change between like cases. For GeO₂ on Ge(001), the HSE06 barrier for holes from Ge into amorphous GeO₂, as a mean over its interfaces, is 0.64 eV (16%) under the median of 3 laboratories' measurements, which span 0.9 eV. "], "members": [{"member": "at a depth of 0.4 Å (O181, which was bonded to two Ge)", "HSE06": -0.1, "HISS": 0.08, "TASK": -0.15}, {"member": "at a depth of 1.5 Å (O134, which was bonded to two Ge)", "note": "In HSE06's charge +2 the passivant has left the vacancy's neighbours, and bonds only to O172 and O183. That charge's energies and levels are those of the open vacancy with the passivant beside it. In HSE06's charge +1 the passivant has left the vacancy's neighbours, and bonds only to O172 and O183. That charge's energies and levels are those of the open vacancy with the passivant beside it.", "HSE06": -0.12, "HISS": -0.07, "TASK": -0.46, "r²SCAN": -0.31}, {"member": "at a depth of 1.9 Å (O141, which was bonded to two Ge)", "note": "In HSE06's charge +2 the passivant has left the vacancy's neighbours, and bonds only to O192 and O105. That charge's energies and levels are those of the open vacancy with the passivant beside it. In HSE06's charge 0 the passivant has left the vacancy's neighbours, and bonds only to O145 and O147. That charge's energies and levels are those of the open vacancy with the passivant beside it. With the passivant: In HSE06's charge 0 the defect's rebonding has left Ge92 short of a bond, about 3 Å away and 0.7 Å into the Ge from interface 1, Ge(001) under GeO₂. A carrier on such an atom counts as staying at the defect, but the place given and the model of the images don't follow it there. ", "HSE06": -0.1, "HISS": 0.03, "TASK": -0.59, "r²SCAN": -0.3}, {"member": "at a depth of 4.8 Å (O186, which was bonded to two Ge)", "note": "In HSE06's charge +2 the passivant has left the vacancy's neighbours, and bonds only to O175 and O183. That charge's energies and levels are those of the open vacancy with the passivant beside it. In HSE06's charge +1 the passivant has left the vacancy's neighbours, and bonds only to O193 and O132. That charge's energies and levels are those of the open vacancy with the passivant beside it.", "HSE06": -0.57, "HISS": -0.5, "TASK": -1.08, "r²SCAN": -0.77}]}, {"quantity": "the level +1/0 with the passivant, in eV over the valence edge of Ge", "methods_and_checks": ["Plane-wave PAW DFT, with waves that fade out about a cutoff of 510 eV and end at 561, the one k-point (¼, ¼, ¼) and 0.01 eV of Gaussian smearing. The meta-GGA r²SCAN and the screened hybrid HSE06 each relaxed all the atoms, at a fixed lattice. The learned potential PET-MAD proposed the forms. Each defect is in its lowest held charge, and a group such as OH is whole unless a note says otherwise. A layer's band edges are calculated apart, in the same functional on a k-mesh, and lined up by the potential at its inner atoms. They are the bulk material's, and lack a thin layer's confinement, though a monolayer's are those of the lone sheet. A crystal's have r²SCAN's shift from spin–orbit coupling, which nothing else has, and a glass's lie in the tails of its bands. Against 10 measured activation energies of H₂'s reaction with dangling bonds and of the H's loss, with zero-point terms, HSE06 was 0.35 eV off on average (16% of their size). That missed our marks, but beat predicting no change between like cases. The others' mean misses were: HISS 0.36 eV (17%), r²SCAN 0.39 eV (18%). At the Si and Ge of a channel, its barriers counted from H₂ in the gas were on average 0.33 eV too low (21%), and its energies to free an H atom 0.48 eV too high (18%). Some of the measured barriers count from H₂ dissolved in the oxide, which could move that first error by 0.1 eV (6%) either way. Those are all in Si, SiGe, SiC or SiO₂, and no other material's, passivant's or step's energy was checked. r²SCAN's anharmonic X–H stretches were on average 2.6% from 12 measured ones, some of them on free surfaces. That failed our check, as it did no better between like cases than predicting no change. Against 10 measured levels of dangling bonds at Si and SiC under SiO₂, HSE06 was 0.58 eV off on average (28% of the gap). That failed our check, as it did no better between like cases than predicting no change. On Si its +1/0 levels were on average 0.31 eV too low (28%), and its 0/−1 levels 0.13 eV too high (12%). On SiC those of a C adatom over a second-layer C, which may not be the measured centre, were 2.01 eV too high (62%). Against 46 measured levels of main-group defects in bulk crystals, placed in the middle of such stacks' channels, HSE06 gave a value for 43, and was 0.13 eV off on average (7% of the gap). That missed our marks, but beat predicting no change between like cases. Against 24 measured levels of transition metals placed likewise, HSE06 was 0.18 eV off on average (13% of the gap). That passed our check. Against 9 measured levels in insulators, which are less surely assigned, HSE06 gave a value for 7, and was 0.54 eV off on average (8% of the insulator's calculated gap), mostly too low. That missed our marks, but beat predicting no change between like cases. Against 36 measured valence offsets at insulators, HSE06 was 0.73 eV off on average (36% of their size), mostly too low. That missed our marks, but beat predicting no change between like cases. HSE06's isotropic hyperfine couplings were a median of 22% from 9 measured ones. That missed our marks, but beat predicting no change between like cases. For GeO₂ on Ge(001), the HSE06 barrier for holes from Ge into amorphous GeO₂, as a mean over its interfaces, is 0.64 eV (16%) under the median of 3 laboratories' measurements, which span 0.9 eV. "], "members": [{"member": "at a depth of 0.4 Å (O181, which was bonded to two Ge)", "note": "In HSE06 these two charges are never the lowest together.", "HSE06": -0.55, "HISS": -0.46, "TASK": -0.5, "r²SCAN": -0.74}, {"member": "at a depth of 1.5 Å (O134, which was bonded to two Ge)", "note": "In HSE06 these two charges are never the lowest together. In HSE06's charge +2 the passivant has left the vacancy's neighbours, and bonds only to O172 and O183. That charge's energies and levels are those of the open vacancy with the passivant beside it. In HSE06's charge +1 the passivant has left the vacancy's neighbours, and bonds only to O172 and O183. That charge's energies and levels are those of the open vacancy with the passivant beside it.", "HSE06": -0.39, "HISS": -0.36, "TASK": -0.85, "r²SCAN": -0.58}, {"member": "at a depth of 1.9 Å (O141, which was bonded to two Ge)", "note": "In HSE06 these two charges are never the lowest together. In HSE06's charge +2 the passivant has left the vacancy's neighbours, and bonds only to O192 and O105. That charge's energies and levels are those of the open vacancy with the passivant beside it. In HSE06's charge 0 the passivant has left the vacancy's neighbours, and bonds only to O145 and O147. That charge's energies and levels are those of the open vacancy with the passivant beside it. With the passivant: In HSE06's charge 0 the defect's rebonding has left Ge92 short of a bond, about 3 Å away and 0.7 Å into the Ge from interface 1, Ge(001) under GeO₂. A carrier on such an atom counts as staying at the defect, but the place given and the model of the images don't follow it there. ", "HSE06": -1.07, "HISS": -0.89, "TASK": -1.43, "r²SCAN": -1.11}, {"member": "at a depth of 4.8 Å (O186, which was bonded to two Ge)", "note": "In HSE06 these two charges are never the lowest together. In HSE06's charge +2 the passivant has left the vacancy's neighbours, and bonds only to O175 and O183. That charge's energies and levels are those of the open vacancy with the passivant beside it. In HSE06's charge +1 the passivant has left the vacancy's neighbours, and bonds only to O193 and O132. That charge's energies and levels are those of the open vacancy with the passivant beside it.", "HSE06": -0.75, "HISS": -0.79, "TASK": -1.29, "r²SCAN": -0.91}], "agreement": {"margin": 0.05, "HISS against HSE06": {"on_each_member's_sign": {"agree": 4, "disagree": 0}, "on_each_pair's_order": {"agree": 6, "disagree": 0}, "mean_difference": 0.065, "mean_absolute_difference_as_percent_of_the_mean_size": 12.3, "mean_absolute_difference_in_changes_between_members_as_percent_of_their_mean_size": 32.1}, "TASK against HSE06": {"on_each_member's_sign": {"agree": 4, "disagree": 0}, "on_each_pair's_order": {"agree": 5, "disagree": 1}, "mean_difference": -0.327, "mean_absolute_difference_as_percent_of_the_mean_size": 51.1, "mean_absolute_difference_in_changes_between_members_as_percent_of_their_mean_size": 83.5}, "r²SCAN against HSE06": {"on_each_member's_sign": {"agree": 4, "disagree": 0}, "on_each_pair's_order": {"agree": 6, "disagree": 0}, "mean_difference": -0.145, "mean_absolute_difference_as_percent_of_the_mean_size": 21.0, "mean_absolute_difference_in_changes_between_members_as_percent_of_their_mean_size": 21.4}}}]}